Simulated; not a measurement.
{"material": "amorphous Si₇₂N₂₈ at 2.661 g/cm³", "family": "covalent amorphous films", "design": {"base": "Si", "second": "N", "second_percent": 28, "third": null, "third_percent": 0, "fourth": null, "fourth_percent": 0, "packing": 103}, "nominal_atomic_percent": {"N": 28.0, "Si": 72.0}, "method": "One cell of this glass, which learned potentials quenched from the melt and DFT then relaxed. One cell's values scatter about the glass's. Springs hindered gas molecules from forming while it was hot, and where there is Si they also hinder any O from bonding to C or H. The density is an input. So fast a quench leaves far more dangling bonds than a real film has, and the composition may really crystallise or unmix. VASP then calculated the cells in r²SCAN+rVV10 at one k-point, without spin. A cell counts as relaxed if no force is over 0.15 eV/Å. A learned potential proposes how the ions follow a strain or a field, and directions in which it slides are pinned. That can leave one cell's modulus a fifth too high. The moduli are Voigt's averages, an upper bound. Neighbours are counted within 0.4 Å of the sum of their covalent radii but not across four-membered rings, and their means are over the atoms other than hydrogen. The mean bond length averages each kind of bond's median, and leaves out bonds to hydrogen. The formation energy is from the elements' crystals and molecules, whose runs had their own cutoff and k-meshes, with no correction. The electrons' responses are plain r²SCAN's. The spectrum is of independent electrons on a finer mesh, with the empty bands raised by HSE06's shift. The index is at 633 nm, from ε∞ in a finite field, with that spectrum's dispersion. A defect's absorption can pull a cell's index below √ε∞.", "check_against_measurements": {"summary": "Against measurements on deposited films, at their measured densities, this method's mean error, and its root-mean-square error in a change, were: Young's modulus 15% high and 31% (9 cases, and 4 with no value); index 31% high and 76% (10 cases, and 7 with no value); dielectric constant κ 4% low and 23% (13 cases, and 1 with no value). Over amorphous materials of all sorts, they were 1% high and 2% for 50 bond lengths, and 1% high and 13% for 53 coordination numbers. The index did no better than predicting no change. No formation energy or thermal conductivity was compared.", "properties": {"Young's modulus": {"bar": "missed, with an error in a change of 31%, against a bar of 22% and 143% for predicting no change", "least_change_taken_as_resolved": "37%"}, "dielectric constant κ": {"bar": "missed, with an error in a change of 23%, against a bar of 15% and 40% for predicting no change", "least_change_taken_as_resolved": "27%"}, "mean bond length": {"bar": "missed, with an error in a change of 2.7% among films, against a bar of 2% and 22% for predicting no change", "least_change_taken_as_resolved": "4%"}, "mean coordination number": {"bar": "missed, with an error in a change of 13% (15% among films), against a bar of 10% and 69% for predicting no change", "least_change_taken_as_resolved": "17%"}}, "failed": {"refractive index": "an error in a change of 76%, against a bar of 3.5% and 18% for predicting no change"}}, "atoms_in_the_cell": {"N": 28, "Si": 72}, "density_g_per_cm3": 2.661, "youngs_modulus_gpa": 160.989, "mean_coordination": 3.74, "mean_bond_length_angstrom": 2.086, "formation_energy_ev_per_atom": -0.341, "pressure_gpa": 0.492, "bulk_modulus_gpa": 111.526, "shear_modulus_gpa": 63.914, "hse06_gap_between_levels_at_gamma_ev": 0.183, "failures": ["It gave no response to a field. Its gap in r²SCAN is under 0.25 eV, which is too narrow for a finite field."], "structure_from_the_learned_potential": {"cubic_cell_side_angstrom": 11.464, "positions_angstrom": {"N": [[2.465, 2.878, 5.294], [2.727, 3.918, 10.914], [2.174, 5.099, 8.395], [0.877, 5.153, 5.826], [2.297, 8.035, 8.47], [2.656, 5.639, 1.681], [5.621, 5.635, 1.925], [4.58, 3.828, 9.015], [5.164, 3.702, 6.347], [1.725, 2.005, 1.315], [5.834, 6.336, 5.711], [4.12, 6.514, 9.915], [2.074, 9.434, 3.596], [4.937, 8.378, 7.461], [6.513, 5.091, 10.721], [7.611, 8.201, 7.091], [3.07, 7.036, 5.815], [4.914, 2.041, 4.272], [1.444, 6.423, 10.626], [10.701, 2.287, 2.51], [1.018, 4.22, 3.227], [2.828, 9.768, 6.339], [0.349, 4.351, 0.669], [6.41, 6.061, 8.433], [4.052, 4.907, 4.094], [0.593, 8.133, 5.565], [4.145, 3.209, 1.792], [4.608, 7.679, 3.523]], "Si": [[1.001, 3.726, 4.853], [4.935, 10.983, 2.736], [9.845, 9.842, 0.245], [6.196, 7.215, 7.159], [3.695, 11.292, 6.424], [9.342, 2.915, 6.91], [4.377, 6.505, 4.808], [1.705, 9.322, 9.565], [1.472, 6.651, 5.161], [5.266, 5.336, 9.546], [2.061, 1.389, 6.092], [9.954, 2.16, 10.66], [1.542, 9.553, 5.226], [8.43, 11.252, 7.879], [1.819, 5.14, 0.215], [7.676, 5.254, 9.385], [8.78, 10.941, 2.008], [10.288, 6.479, 7.716], [10.611, 10.722, 7.156], [4.63, 8.067, 10.604], [8.922, 5.085, 6.258], [1.311, 0.317, 1.067], [7.464, 3.661, 3.923], [11.12, 2.997, 8.386], [2.912, 10.641, 11.269], [4.104, 4.865, 2.332], [7.166, 2.659, 1.675], [8.54, 8.266, 10.595], [4.281, 0.937, 10.682], [11.03, 7.129, 1.665], [3.289, 8.265, 7.04], [4.731, 0.47, 8.402], [6.851, 4.905, 0.917], [3.152, 2.603, 0.486], [0.664, 11.199, 8.835], [1.336, 5.91, 2.878], [0.626, 4.997, 7.567], [7.689, 9.186, 8.572], [9.371, 1.714, 1.53], [9.639, 6.288, 9.947], [0.588, 3.178, 1.925], [9.113, 5.625, 1.573], [10.564, 8.451, 6.457], [10.144, 9.088, 2.629], [9.04, 5.447, 3.905], [1.631, 1.805, 8.331], [6.541, 8.314, 0.439], [0.93, 7.928, 11.353], [6.654, 10.492, 1.261], [8.324, 8.859, 5.618], [8.045, 1.27, 9.697], [4.104, 3.387, 5.021], [2.867, 3.697, 9.194], [0.25, 0.097, 5.164], [6.514, 0.952, 11.415], [8.1, 7.604, 3.656], [5.371, 9.509, 8.796], [0.711, 10.392, 2.945], [6.014, 7.26, 2.481], [11.135, 0.127, 10.893], [5.357, 0.39, 4.866], [10.25, 4.449, 11.382], [5.433, 2.857, 7.837], [10.739, 2.087, 4.258], [2.507, 6.528, 9.292], [8.588, 1.85, 4.99], [3.045, 8.578, 0.747], [7.645, 3.122, 8.434], [5.038, 1.911, 2.561], [3.623, 9.016, 2.899], [6.511, 4.717, 5.783], [7.584, 11.279, 5.654]]}}, "structure_relaxed_by_dft": {"cubic_cell_side_angstrom": 11.464, "positions_angstrom": {"N": [[2.45, 2.862, 5.271], [2.726, 3.909, 10.914], [2.179, 5.093, 8.391], [0.877, 5.148, 5.819], [2.272, 8.032, 8.452], [2.66, 5.633, 1.678], [5.62, 5.618, 1.931], [4.588, 3.822, 9.032], [5.137, 3.711, 6.361], [1.721, 2.027, 1.317], [5.818, 6.327, 5.725], [4.115, 6.531, 9.908], [2.098, 9.41, 3.582], [4.931, 8.376, 7.463], [6.523, 5.107, 10.737], [7.615, 8.191, 7.092], [3.059, 7.046, 5.795], [4.91, 2.032, 4.296], [1.44, 6.417, 10.618], [10.679, 2.318, 2.513], [1.022, 4.238, 3.214], [2.825, 9.778, 6.335], [0.343, 4.363, 0.655], [6.412, 6.062, 8.445], [4.043, 4.899, 4.1], [0.593, 8.135, 5.561], [4.15, 3.205, 1.799], [4.611, 7.663, 3.515]], "Si": [[0.995, 3.723, 4.833], [4.951, 10.985, 2.69], [9.853, 9.857, 0.227], [6.195, 7.208, 7.166], [3.711, 11.29, 6.406], [9.369, 2.926, 6.918], [4.373, 6.496, 4.806], [1.672, 9.317, 9.548], [1.466, 6.653, 5.152], [5.264, 5.344, 9.564], [2.066, 1.378, 6.094], [9.94, 2.159, 10.705], [1.555, 9.543, 5.206], [8.421, 11.249, 7.859], [1.82, 5.139, 0.207], [7.674, 5.253, 9.389], [8.792, 10.929, 2.027], [10.293, 6.495, 7.708], [10.618, 10.739, 7.165], [4.635, 8.085, 10.604], [8.935, 5.095, 6.252], [1.285, 0.345, 1.089], [7.466, 3.644, 3.958], [11.118, 3.018, 8.396], [2.869, 10.649, 11.272], [4.1, 4.86, 2.342], [7.171, 2.636, 1.7], [8.548, 8.269, 10.61], [4.271, 0.91, 10.693], [11.007, 7.138, 1.661], [3.281, 8.264, 7.034], [4.748, 0.468, 8.401], [6.851, 4.881, 0.937], [3.161, 2.599, 0.49], [0.674, 11.221, 8.85], [1.335, 5.917, 2.86], [0.628, 4.996, 7.562], [7.694, 9.18, 8.579], [9.341, 1.698, 1.546], [9.642, 6.283, 9.926], [0.572, 3.196, 1.914], [9.104, 5.618, 1.558], [10.576, 8.471, 6.465], [10.106, 9.062, 2.668], [9.053, 5.479, 3.916], [1.634, 1.825, 8.316], [6.543, 8.307, 0.446], [0.93, 7.931, 11.353], [6.681, 10.498, 1.223], [8.331, 8.856, 5.621], [8.058, 1.265, 9.673], [4.092, 3.385, 5.027], [2.875, 3.692, 9.198], [0.262, 0.096, 5.194], [6.519, 0.958, 11.371], [8.072, 7.601, 3.672], [5.37, 9.51, 8.804], [0.718, 10.348, 2.929], [6.026, 7.246, 2.481], [11.137, 0.134, 10.915], [5.371, 0.371, 4.848], [10.243, 4.448, 11.365], [5.451, 2.872, 7.845], [10.748, 2.087, 4.25], [2.499, 6.529, 9.282], [8.61, 1.849, 5.043], [3.048, 8.602, 0.738], [7.661, 3.141, 8.429], [5.068, 1.924, 2.58], [3.651, 9.008, 2.886], [6.505, 4.712, 5.792], [7.587, 11.273, 5.642]]}}, "run_times": ["melt and quenches on learned NEPs in LAMMPS, and an anneal on PET-MAD-S 1.6, 6 runs (100 atoms): 2,699 to 5,396 s each on 4 vCPUs (AMD EPYC, Intel Xeon).", "r²SCAN+rVV10 relaxation in VASP, 6 runs (100 atoms): 309 to 858 s each on 16 vCPUs (AMD EPYC, Intel Xeon).", "r²SCAN response to a field in VASP, 3 runs (100 atoms): 970 to 2,191 s each on 16 vCPUs (AMD EPYC, Intel Xeon).", "r²SCAN+rVV10 force constants in VASP, 3 runs (100 atoms): 381 to 682 s each on 16 vCPUs (AMD EPYC, Intel Xeon).", "r²SCAN+rVV10 elastic constants in VASP, 6 runs (100 atoms): 660 to 1,255 s each on 16 vCPUs (AMD EPYC, Intel Xeon).", "HSE06 levels in VASP, 4 runs (100 atoms): 87 to 216 s each on 16 vCPUs (AMD EPYC, Intel Xeon).", "r²SCAN optical spectrum in VASP, 4 runs (100 atoms): 371 to 545 s each on 16 vCPUs (AMD EPYC).", "r²SCAN response to a field in VASP, with no result: 69 s on 16 vCPUs (AMD EPYC)."]}